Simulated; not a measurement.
{"formula": "BaI2", "space_group": "Pnma", "property": "relaxed structure and ground state", "method": {"name": "rVV10", "program": "VASP 6.6.1", "in_general": "The crystal is relaxed with density functional theory in VASP, a plane-wave PAW code, using rVV10, a nonlocal van der Waals functional, with spin. DFT starts from a learned potential's guess (PET-MAD or PET-OMat) where that lies near the starting structure, and from the starting structure too where the guess goes far. A few collinear magnetic orders are tried wherever a moment survives, and the relaxation keeps the starting symmetry unless such an order lowers it. All this is at 0 K, for perfectly ordered crystals, without zero-point energy, spin–orbit coupling or a Hubbard U. VASP gives the energies, forces and stresses, and our own optimiser moves the atoms and the cell, with the stress corrected for the finite cutoff.", "caveats": ["Spin–orbit coupling, which is left out, may narrow this gap. In our tests on 207 iodides, pooled over methods from PBE and r²SCAN to hybrids and G₀W₀, it took 0.2 eV off the gap in the median, and up to 0.5."]}, "structure": {"cell": {"a": 8.93, "b": 5.31, "c": 10.774}, "sites": [["Ba", "4c", 0.2483, 0.25, 0.1204], ["I", "4c", 0.0271, 0.25, 0.8315], ["I", "4c", 0.144, 0.25, 0.4302]], "relaxed_in": "rVV10", "starting_structure": "a measured one from the Crystallography Open Database", "before_relaxation": {"space_group": "Pnma", "cell": {"a": 8.922, "b": 5.304, "c": 10.695}, "sites": [["Ba", "4c", 0.2366, 0.25, 0.1215], ["I", "4c", 0.029, 0.25, 0.8387], ["I", "4c", 0.1393, 0.25, 0.4265]]}}, "values": {"volume_Å3_per_atom": 42.57, "density_g_per_cm3": 5.09, "formation_energy_eV_per_atom": -1.851, "band_gap_eV": 3.12, "least_direct_gap_eV": 3.12, "magnetic_order": "none"}, "measured": ["Measured at an unlisted temperature: a = 8.922 Å, b = 5.304 Å and c = 10.695 Å (Brackett et al., Journal of Physical Chemistry 67, 2132, 1963; COD 1527184). The relaxed volume is 0.9% larger. In the measured cell, the relaxed fractional coordinates put every atom within 0.11 Å of its measured place."], "notes_on_the_results": {"notes": ["Relaxed BaI₂: space group Pnma, 12 atoms in the primitive cell, 42.57 Å³ per atom, 5.09 g/cm³", "Neighbours: Ba has 9 I at 3.46 to 4.03 Å. I1 has 5 Ba (2 at 3.66, 1 at 3.69 and 2 at 4.03 Å). I2 has 4 Ba (1 at 3.46, 2 at 3.49 and 1 at 3.58 Å).", "Formation energy: −1.851 eV per atom, from bcc Ba (space group Im-3m) and solid I₂ (space group Cmce).", "Magnetism: no moments survive from a start with parallel spins.", "Band gap (rVV10): 3.12 eV, direct, at Γ. Spin–orbit coupling, which is left out, may narrow this gap. In our tests on 207 iodides, pooled over methods from PBE and r²SCAN to hybrids and G₀W₀, it took 0.2 eV off the gap in the median, and up to 0.5."]}, "run_times": {"this_calculation": ["VASP, rVV10 single point (12 atoms, 8 k-points, spin-polarised, light settings): 68 s on 16 vCPUs (AMD EPYC).", "The learned potential PET-OMat, finite-difference Hessian to precondition DFT's relaxation, 2 runs (12 atoms): 11 to 12 s each on 4 vCPUs (AMD EPYC).", "VASP, rVV10 relaxation, 2 runs (12 atoms): 5.0 min (54 k-points, 3 steps) and 6.1 min (8 k-points, 6 steps) on 16 vCPUs (Intel Xeon).", "VASP, rVV10 single point with band energies (12 atoms, 24 k-points, bands at 72 k-points): 3.8 min on 16 vCPUs (AMD EPYC).", "Together these used 4.3 vCPU-hours."]}}